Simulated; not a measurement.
{"formula": "BaMgP2O7", "space_group": "P2_1/c", "property": "band gap", "method": {"name": "HSE06, without phonons or spin–orbit coupling, but for the values that name the coupling", "program": "dft"}, "structure": {"cell": {"a": 5.494, "b": 8.567, "c": 13.722, "beta": 112.14}, "sites": [["Ba", "4e", 0.0569, 0.3737, 0.2967], ["Mg", "4e", 0.3339, 0.1643, 0.1243], ["P", "4e", 0.3047, 0.6848, 0.5182], ["P", "4e", 0.3978, 0.5615, 0.1683], ["O", "4e", 0.0664, 0.655, 0.4189], ["O", "4e", 0.2543, 0.6423, 0.0554], ["O", "4e", 0.2934, 0.6353, 0.2471], ["O", "4e", 0.3094, 0.0978, 0.2917], ["O", "4e", 0.3266, 0.5774, 0.6095], ["O", "4e", 0.3244, 0.1084, 0.6531], ["O", "4e", 0.4385, 0.1888, 0.9997]], "relaxed_in": "r²SCAN", "starting_structure": "a measured one from the Crystallography Open Database"}, "values": {"band_gap_eV": 7.29, "gap_type": "direct", "valence_top_at": "Γ", "conduction_bottom_at": "Γ", "least_direct_gap_eV": 7.29, "band_gap_with_spin_orbit_eV": 7.29}, "ground_state": {"method": "r²SCAN", "program": "dft", "energy_above_hull_meV_per_atom": 0, "band_gap_eV": 6.18, "magnetic_order": "none"}, "notes_on_the_results": {"notes": ["Spin–orbit coupling doesn't change the gap in r²SCAN on this structure, and so is taken not to change HSE06's."], "on_the_method": {"known_error": "In our tests on 19 crystals other than halides to which it gave over 6 eV, HSE06 missed the measured gap, mostly an edge of absorption, by 0.65 eV on average, and was usually too narrow."}}, "run_times": {"this_property": ["HSE06 single point (44 atoms, 18 k-points): 28 s on 32 vCPUs (AMD EPYC).", "r²SCAN+SOC single point with band energies (44 atoms, 20 k-points, with a search for the band edges over many further k-points): 37 s on 16 vCPUs (AMD EPYC).", "Together these used 25 vCPU-minutes.", "Of these, the runs added for a study of the band edges with spin–orbit coupling (methods run: r²SCAN+SOC) used 9.9 vCPU-minutes.", "A calculation may also rest on runs that weren't added for it."]}}